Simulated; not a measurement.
{"formula": "Ba2LaAuO6", "space_group": "Fm-3m", "property": "spin–orbit splittings at the band edges", "method": {"name": "r²SCAN with spin–orbit coupling", "program": "dft", "known_error": "In our tests on 11 semiconductors with no atom heavier than tellurium, r²SCAN's split-off energies were typically 5% under the measured ones (in Carrier and Wei, arXiv:cond-mat/0403409), while its gaps are usually too narrow, and its spin splittings have had only one test against measurement (Sakano et al., arXiv:1205.3005)."}, "notes": ["The bands, and so the gap, were made self-consistent with spin–orbit coupling, with no atom moved.", "The crystal has an inversion, which with time reversal keeps every level twofold, so no band's spins are split.", "The remaining notes are on the crystal's structure and ground state.", "In our tests on compounds of Rh, Ir, Pd, Pt or Au with oxygen or a halogen, the gap in r²SCAN was typically 30 to 50% narrower than HSE06's, which may itself be too wide."], "structure": {"cell": {"a": 8.601}, "sites": [["Ba", "8c", 0.25, 0.25, 0.25], ["La", "4a", 0, 0, 0], ["Au", "4b", 0.5, 0.5, 0.5], ["O", "24e", 0.2683, 0, 0]], "relaxed_in": "r²SCAN", "starting_structure": "a calculated one from the Open Quantum Materials Database"}, "values": {"r²SCAN_gap_without_the_coupling_eV": 2.33, "r²SCAN_gap_with_the_coupling_eV": 2.25, "valence_top_at": "X", "conduction_bottom_at": "Γ", "valence_spin_splitting_meV": 0, "valence_spin_splitting_coefficient_α_eV_Å": 0, "conduction_spin_splitting_meV": 0, "conduction_spin_splitting_coefficient_α_eV_Å": 0}, "ground_state": {"method": "r²SCAN", "program": "dft", "energy_above_hull_meV_per_atom": 14, "magnetic_order": "none"}, "notes_on_the_results": {"notes": ["Without the coupling, the valence edge at X has three levels within 163 meV. With it, the second pair of levels there lies 298 meV lower than the first, and the third 309 meV lower. The closest fit to one threefold level has a split-off energy of 282 meV, with the reverse of the coupling's sign in p orbitals. That doesn't count as a value, since the fit misses one of the levels by 58 meV.", "Without the coupling, the conduction edge isn't a threefold level that lies clear of the other bands, so it gets no split-off energy."]}, "run_times": {"this_property": ["r²SCAN+SOC single point with band energies (10 atoms, 4×4×4 k-mesh, with a search for the band edges over many further k-points): 9 s on 16 vCPUs (AMD EPYC)."]}}